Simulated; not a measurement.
{"formula": "La2Pd3Sb", "space_group": "P6_3/mmc", "property": "Bader charges", "method": {"name": "r²SCAN, with Bader's analysis of the density", "program": "our DFT code", "known_error": "In our tests on over 100 crystals, our DFT code's and VASP's mean charges of an element differed by 0.01 e in the median, and by about 0.3 e at most, in perchlorates, where our DFT code's match a calculation with all the electrons."}, "notes": ["A Bader charge is not an oxidation state: in a salt it's usually smaller, and in an alloy it also counts how the atoms share the space.", "Our own script averages the atoms' charges, and gives any maximum of the density on a bond between two like atoms of a non-metal or metalloid to those atoms.", "Electrons between the atoms, as in an electride, count as an atom's unless the density has a maximum there.", "The values leave out spin–orbit coupling."], "structure": {"cell": {"a": 4.578, "c": 15.978}, "sites": [["La", "4e", 0, 0, 0.1187], ["Pd", "2c", "1/3", "2/3", 0.25], ["Pd", "4f", "1/3", "2/3", 0.5002], ["Sb", "2d", "1/3", "2/3", 0.75]], "relaxed_in": "r²SCAN", "starting_structure": "a calculated one from the Alexandria database"}, "values": {"mean_charges_e": {"La": 1.64, "Pd": -0.85, "Sb": -0.72}, "mean_basin_volumes_Å3": {"La": 22.2, "Pd": 23.8, "Sb": 29.1}}, "ground_state": {"method": "r²SCAN", "program": "our DFT code", "energy_above_hull_meV_per_atom": 67, "magnetic_order": "none"}, "run_times": {"this_property": ["Our DFT code, r²SCAN single point with Bader charges (12 atoms, 484 k-points): 32 s on 4 vCPUs (AMD EPYC)."]}}